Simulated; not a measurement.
{"formula": "CaLa3Y2Se6", "space_group": "C2/m", "property": "electric field gradients and quadrupole couplings", "method": {"name": "r²SCAN+rVV10", "program": "dft", "known_error": "In our tests on 74 crystals, 83 quadrupole couplings of various elements lay typically 10% from the measured ones, and within 25% four times in five, though small ones can be far off."}, "notes": ["The gradients are for atoms at rest. Vzz is the tensor's principal value of largest size. A coupling is the size of eQVzz/h, for the isotope's tabulated quadrupole moment Q (Stone, IAEA, INDC(NDS)-0833, 2021). A site's number counts its element's sites in the structure's order."], "caution": "Some of these results are doubtful; see the notes after them.", "values": {"sites": {"Ca": {"Vzz_1e21_V_per_m2": -0.18, "asymmetry": 0.92, "isotope": "43Ca", "quadrupole_coupling_size_MHz": 0.179, "highest_NQR_line_MHz": 0.035}, "La1": {"Vzz_1e21_V_per_m2": -2.26, "asymmetry": 0.5, "Vzz_axis": "at 26° to its shortest bond (to Se)", "isotope": "139La", "quadrupole_coupling_size_MHz": 11.2, "highest_NQR_line_MHz": 2.35}, "La2": {"Vzz_1e21_V_per_m2": -1.84, "asymmetry": 0.53, "Vzz_axis": "at 48° to its shortest bond (to Se)", "isotope": "139La", "quadrupole_coupling_size_MHz": 9.15, "highest_NQR_line_MHz": 1.9}, "Y": {"Vzz_1e21_V_per_m2": 0.41, "asymmetry": 0.38}, "Se1": {"Vzz_1e21_V_per_m2": -1.37, "asymmetry": 0.47}, "Se2": {"Vzz_1e21_V_per_m2": -1.39, "asymmetry": 0.07}}}, "structure": {"cell": {"a": 7.215, "b": 12.509, "c": 7.338, "beta": 109.17}, "sites": [["Ca", "2a", 0, 0, 0], ["La", "2d", 0, 0.5, 0.5], ["La", "4h", 0, 0.1649, 0.5], ["Y", "4g", 0, 0.3329, 0], ["Se", "4i", 0.2581, 0, 0.7707], ["Se", "8j", 0.2447, 0.1673, 0.2322]], "relaxed_in": "r²SCAN+rVV10", "starting_structure": "a calculated one from the Alexandria database"}, "ground_state": {"method": "r²SCAN+rVV10", "program": "dft", "energy_above_hull_meV_per_atom": 17, "magnetic_order": "none"}, "notes_on_the_results": {"notes": ["At Ca, Y, Se1 and Se2, a coarser mesh of k-points may change the gradient by up to a quarter, or by 0.04 × 10²¹ V/m² where it is small.", "Where the asymmetry is near 1, Vzz's sign and axis say little."]}, "run_times": {"this_property": ["r²SCAN+rVV10 single point with electric field gradients, 2 runs (12 atoms): 19 s (288 k-points) and 34 s (600 k-points) on 16 vCPUs (AMD EPYC)."]}}